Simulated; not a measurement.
{"fragment": "Ir(C2H4)2(acac)", "formula": "IrC9H15O2", "covered_by": "CH3*, 12 in the cell, or 6.6 a nm²", "abbreviations": {"acac": "acetylacetonate, C5H7O2"}, "face": "Ir(211)", "about": "Part of a network of reactions for the thermal atomic layer deposition of Ir on itself. The slab was cut from the crystal at rev-vdW-DF2's lattice (a = 3.859 Å), and is 8.5 Å thick, with its lowest 50% of atoms held. It has (111) terraces three atoms wide, between (100) steps. In rev-vdW-DF2's tests of this slab with Cl, CO and an adatom, a finer k-mesh than the energies' moved an energy of adsorption by up to 0.008 eV (0.4%), a wider cell (where the site was the same) by 0.009 eV (0.5%), and more held layers by 0.02 eV (1.2%), where the percentages are of those energies' mean size.", "method": "Plane-wave PAW DFT in our DFT code. rev-vdW-DF2 made the structures and vibrations, from starts that learned potentials proposed, and r²SCAN+rVV10, optB88-vdW and RPBE are single points on those structures. optB88-vdW is close kin to rev-vdW-DF2, so their agreement shows little. RPBE has no dispersion, so it binds large fragments too weakly, to the slab and to each other. A star marks what is adsorbed. Energies are electronic, with no zero-point energy unless they say so. PET-MAD ran with D3 dispersion. The slab is Ir120, with its lowest 60 atoms held, in a cell of 1.82 nm² by 27.5 Å, with a dipole correction. Its k-mesh is 2×2 shifted for structures and 2×2 shifted for energies, which are extrapolated from a Gaussian smearing of 0.2 eV. Each energy had a search for lower electronic states. rev-vdW-DF2's also tested for a magnet, and the other methods have spin only where it found one. In a bond or a structure the slab's atoms are marked (s) and the layer's (l), and z is from the slab's highest atom under the layer alone. Atoms count as bonded within 1.22 times the sum of their covalent radii plus 0.1 Å, and hollows of different stacking aren't told apart. Wavenumbers are with the slab held still, so by the reduced mass the stretch of a bond to one of its atoms is too low, by up to about half where that atom is much the lighter. The layer is held still too, so the stretch of a heavy atom's bond to one of its light atoms can be several times too low. The layer's copies are spectators, and whatever the equation names is added to them. Every structure has that same count, which stay whole on the slab but are arranged anew, and its energy is taken against the layer alone, as its own search arranged it, which needn't be the lowest way. What is added can squeeze the spectators into the rest of a small cell, which can cost more than on a wide face at this coverage. Only a metal atom that is added, bare or in a complex, may bond to spectators, and not if one of its ligands is their like. Any other bond to one counts as another species, and so as another step. Whether such a layer would form, or last at a process's temperature, isn't tested here.", "the_layer_alone_in_rev-vdW-DF2": {"copies_by_their_bonds": {"C to 1 Ir": 10, "C to 2 Ir; H to 1 Ir": 2}}, "known_errors": ["Against 9 binding energies of H, O and small molecules on Ru, Rh and Ir, derived from measurements, the mean absolute error was 0.33 eV (29% of the mean size) in rev-vdW-DF2, 0.49 (43%) in r²SCAN+rVV10, 0.33 (29%) in optB88-vdW and 0.29 (25%) in RPBE. In rev-vdW-DF2, all of them were too strong. RPBE's error is mostly that of NH₃ and two alkanes, which it binds too weakly or not at all. In rev-vdW-DF2, 7 differences between them of over 0.2 eV (0.61 on average) were 25% off, and 100% had the right sign. So rev-vdW-DF2 missed our pass mark (0.2 eV and 25%, with differences under 50% off and 85% right in sign). Trends between faces are barely tested. No measured case had a halogen, a precursor or a large ligand, or was on Mo or a compound.", "In all 26 whole reactions that were checked against tabulated enthalpies (of metal halides, carbonyls and RuO₄), all four methods put the way from the gaseous precursor to the film too far uphill, by a mean 1.6 to 1.9 eV a molecule (47% to 57% of the mean size). Their spread doesn't show this error, and how it's shared among the steps is unknown.", "That check is of clean faces. Among spectators only two values were checked, water's binding among O on Ru and CO's barrier to burning among O on Rh (with 0.44 of a layer, against the measured 0.5), and the mean absolute error was 0.18 eV (20% of the mean size) in rev-vdW-DF2, 0.33 (37%) in r²SCAN+rVV10, 0.18 (21%) in optB88-vdW and 0.27 (30%) in RPBE. These are too few for a pass.", "A lower arrangement may exist. A fragment that is no step's reactant has seldom had such a start.", "Of 161 random states and tops on covered faces, a search twice as long from another seed found one lower by over 0.1 eV for 29 (18%), by 1.12 eV at most, and only a higher one for 25. It found one for 1 of the 2 that had none.", "In 14 random cases with no spin in the narrower cells, VASP's r²SCAN+rVV10 gave the saddles' heights over their two ends within 0.008 eV of this program's on average (1.0% of their mean size), and 0.04 eV at worst."], "search": "The learned potential PET-MAD relaxed 56 starts, and then 64 changes to the lowest. The starts brought the free molecule down onto the layer or into a hole in it, or took its poses from the clean face, so a lower form may lie behind a barrier. Some were set aside, as it broke up (1 start). Another learned potential relaxed the lowest again. DFT relaxed 4 of the proposed structures.", "reaction": "Ir(C2H4)2(acac)(g) → Ir(C2H4)2(acac)*", "its_energy_eV": {"covered": {"rev-vdW-DF2": -0.75, "r²SCAN+rVV10": -0.89, "optB88-vdW": -1.02, "RPBE": 0.41, "range": "1.43 eV, 186% of their mean size (0.27 eV without RPBE)", "signs": "differ, but only by RPBE's"}, "clean": {"rev-vdW-DF2": -3.2, "r²SCAN+rVV10": -3.92, "optB88-vdW": -3.1, "RPBE": -0.46}}, "rise_from_the_clean_face_eV": {"rev-vdW-DF2": 2.45, "r²SCAN+rVV10": 3.03, "optB88-vdW": 2.08, "RPBE": 0.87, "range": "2.16 eV, 102% of their mean size (0.95 eV without RPBE)", "signs": "agree"}, "in_rev-vdW-DF2": {"bonded": "it lies clear of the slab", "bonded_on_the_clean_face": "Ir to 2 Ir; C to 1 Ir (×3); H to 1 Ir; O to 1 Ir (×2)", "bonds_to_the_slab_Å": "none, and the nearest contact is 3.63 Å", "own_bonds_Å": {"Ir1–C2": 2.11, "Ir1–C5": 2.11, "C2–C5": 1.42, "Ir1–C8": 2.12, "Ir1–C11": 2.11, "C8–C11": 1.42, "C14–C18": 1.5, "Ir1–O19": 2.04, "C18–O19": 1.29, "C18–C20": 1.4, "C20–C22": 1.4, "C22–C23": 1.5, "Ir1–O27": 2.05, "C22–O27": 1.29}, "bader_charge_e": 0.06, "bader_charges_e": {"Ir1": 0.79, "C2": -0.08, "C5": -0.09, "C8": -0.09, "C11": -0.08, "C14": 0.02, "C18": 0.73, "O19": -1.09, "C20": -0.06, "C22": 0.73, "C23": 0.01, "O27": -1.09}, "work_function_eV": {"the_layer_alone": 4.72, "with_it": 4.61}, "wavenumbers_cm-1": "18 24 34 36 59 63 82 86 99 123 147 151 153 174 198 215 225 260 267 285 427 435 450 457 526 533 536 618 653 682 748 771 789 810 818 915 921 929 937 963 981 996 999 1004 1012 1013 1015 1183 1188 1188 1204 1214 1262 1344 1349 1379 1407 1416 1419 1426 1427 1435 1478 1488 1518 1522 2922 2951 2998 3003 3004 3005 3007 3013 3050 3052 3068 3069 3089 3092 3101", "to_the_nearest_spectators_Å": ["H9–H(l) 2.28", "H24–H(l) 2.32", "H7–H(l) 2.57"], "structure_Å": "Ir1 0.00 0.00 5.07; C2 1.45 -1.14 6.10; H3 0.96 -1.93 6.68; H4 2.16 -0.53 6.67; C5 1.62 -1.30 4.70; H6 2.45 -0.82 4.18; H7 1.24 -2.21 4.21; C8 1.27 1.64 4.64; H9 0.84 2.27 3.86; H10 2.31 1.34 4.46; C11 0.79 1.74 5.97; H12 1.44 1.52 6.82; H13 -0.04 2.42 6.19; C14 -3.04 -3.07 4.81; H15 -4.03 -3.10 4.35; H16 -3.13 -3.34 5.88; H17 -2.39 -3.82 4.34; C18 -2.40 -1.71 4.71; O19 -1.13 -1.70 4.94; C20 -3.19 -0.60 4.39; H21 -4.24 -0.79 4.16; C22 -2.78 0.75 4.35; C23 -3.76 1.79 3.89; H24 -3.63 1.93 2.80; H25 -3.54 2.75 4.37; H26 -4.80 1.50 4.06; O27 -1.61 1.19 4.64; H(l) 0.41 2.89 1.71; H(l) -3.81 4.09 1.96; H(l) 0.46 -3.99 2.53"}, "notes": ["Ir(C2H4)2(acac)* is bound differently on the clean face (Ir to 2 Ir; C to 1 Ir (×3); H to 1 Ir; O to 1 Ir (×2)), so the two faces' values are of unlike states."], "doubts": ["Some of these results are doubtful; see the notes after them."], "notes_on_the_results": {"doubts": ["On PET-MAD 16 of 112 starts of Ir(C2H4)2(acac)* on the clean face broke up, so it may split as it lands. Its state is only the lowest that stayed whole."]}, "run_times": ["a search for a fragment's layers with the learned potential PET-MAD (240 atoms): 7,688 s on 16 vCPUs (Intel Xeon).", "anneals by molecular dynamics, and relaxations with a learned potential, and not DFT (168 atoms): 104 s on one shared H100.", "relaxations with a learned potential, and not DFT, 2 runs (168 to 195 atoms): 2 s each on one shared H100.", "rev-vdW-DF2 relaxation of a slab in our DFT code, 8 runs (168 to 195 atoms): 283 to 4,763 s each on 16 vCPUs (AMD EPYC, Intel Xeon).", "rev-vdW-DF2 single point on a slab in our DFT code, with a search for lower electronic states, 6 runs (168 to 195 atoms): 111 to 693 s each on 16 vCPUs (AMD EPYC, Intel Xeon).", "a search for a fragment's poses with the learned potential PET-MAD (147 atoms): 2,318 s on 16 vCPUs (AMD EPYC).", "a search for a fragment's poses among spectators with the learned potential PET-MAD (195 atoms): 2,660 s on 16 vCPUs (AMD EPYC).", "r²SCAN+rVV10 single point on a slab in our DFT code, with a search for lower electronic states, 4 runs (168 to 195 atoms): 303 to 696 s each on 16 vCPUs (AMD EPYC, Intel Xeon).", "optB88-vdW single point on a slab in our DFT code, with a search for lower electronic states, 4 runs (168 to 195 atoms): 99 to 196 s each on 16 vCPUs (AMD EPYC, Intel Xeon).", "RPBE single point on a slab in our DFT code, with a search for lower electronic states, 4 runs (168 to 195 atoms): 92 to 128 s each on 16 vCPUs (AMD EPYC, Intel Xeon).", "rev-vdW-DF2 force constants of an adsorbate by finite differences in our DFT code, 5 runs (195 atoms): 1,450 to 5,093 s each on 16 vCPUs (AMD EPYC, Intel Xeon).", "rev-vdW-DF2 relaxation with a molecule's height held in our DFT code, with the learned potential PET-MAD choosing the steps (195 atoms): 1,300 s on 16 vCPUs (AMD EPYC).", "a run of our DFT code that needed more memory (195 atoms): 778 s on 16 vCPUs (AMD EPYC).", "rev-vdW-DF2 single point on a slab in our DFT code, with a search for lower electronic states (195 atoms): 402 s on 32 vCPUs (AMD EPYC)."]}